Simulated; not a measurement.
{"formula": "Sr2Fe2O5", "space_group": "Pbcm", "property": "magnetic ordering temperature, exchange couplings and magnons", "method": {"name": "r²SCAN linear response, with a classical Monte Carlo", "program": "The DFT code and UppASD 6.0.2", "known_error": "On insulators it came within a fifth of the measured ordering temperature for 10 of 16 in our first test, but within a quarter for only 3 of 11 in a second, where it gave 0.5 to 5 times the measured one."}, "notes": ["The spins are turned slightly, with all the electrons free to relax, and the energy is mapped on E = −Σ J e·e over pairs of unit vectors, so a positive J favours parallel spins.", "In our runs on cells with fewer spins, where it is known, the moment that turns with each is usually 4 to 30% larger than a spin's size as it's given here, and more for the heavier d metals. So the magnons' bandwidth, and any speed, are probably too high by as much.", "The response is on a k-mesh of 30 points, with 732 empty bands and a smearing of 0.05 eV.", "The response leaves out the U with which the crystal was relaxed.", "The Curie–Weiss temperature is much rougher than an ordering temperature, and can have the wrong sign where couplings compete.", "The spins' sizes are as the DFT code shares out the whole cell's spin among its atoms, which gives them much of what they induce around them.", "A coupling's neighbours are the number of such pairs that an atom of its first site has, on average.", "With the same couplings, quantum spins S would have mean-field and Curie–Weiss temperatures (S + 1)/S times as large as these classical ones.", "For Cr, Mn, Fe and Ni, r²SCAN's couplings are about 1.1 to 1.7 times too strong (judging by Alaei et al., arXiv:2504.15764). Classical spins order too low, which partly hides that in the temperature.", "An element's sites are numbered as they come in the structure.", "The remaining notes are on the crystal's structure and ground state.", "In our tests on oxides, the gap in r²SCAN with a U missed measured ones by 0.5 eV on average, and was about as often too wide as too narrow.", "r²SCAN+U can choose the wrong magnetic order, or give one to a crystal that really has none."], "structure": {"cell": {"a": 5.545, "b": 11.409, "c": 15.475}, "sites": [["Sr", "8e", 0.005, 0.2415, 0.1086], ["Sr", "8e", 0.4937, 0.0084, 0.1087], ["Fe", "4a", 0, 0, 0], ["Fe", "4c", 0.4997, 0.25, 0], ["Fe", "4d", 0.0406, 0.4657, 0.25], ["Fe", "4d", 0.459, 0.7843, 0.25], ["O", "4d", 0.1246, 0.8199, 0.25], ["O", "4d", 0.375, 0.43, 0.25], ["O", "8e", 0.0156, 0.0254, 0.1397], ["O", "8e", 0.2507, 0.1243, 0.5103], ["O", "8e", 0.2493, 0.6256, 0.5065], ["O", "8e", 0.488, 0.2245, 0.1396]], "relaxed_in": "r²SCAN+U (U = 2.5 eV on Fe)", "starting_structure": "a calculated one from the Materials Project"}, "values": {"curie_temperature_K": 665, "mean_field_temperature_K": 1020, "curie_weiss_temperature_K": -1020, "model_keeps_the_order": true, "magnon_bandwidth_meV": 128, "mean_spins_as_shares_of_the_whole_spin_μB": {"Fe1": 4.34, "Fe2": 4.34, "Fe3": 4.28, "Fe4": 4.28}, "chief_couplings": [{"pair": "Fe3–Fe4", "distance_Å": 3.46, "neighbours": 2, "spins": "opposed", "J_meV": -91.0}, {"pair": "Fe1–Fe3", "distance_Å": 3.9, "neighbours": 2, "spins": "opposed", "J_meV": -43.7}, {"pair": "Fe2–Fe4", "distance_Å": 3.9, "neighbours": 2, "spins": "opposed", "J_meV": -43.9}, {"pair": "Fe1–Fe2", "distance_Å": 3.98, "neighbours": 4, "spins": "opposed", "J_meV": -41.9}]}, "ground_state": {"method": "r²SCAN+U", "program": "dft", "energy_above_hull_meV_per_atom": 0, "magnetic_order": "ferrimagnetic"}, "notes_on_the_results": {"notes": ["In this calculation it is an insulator. The moments on O3 (0.13 μB) and O6 (0.13 μB) count as induced, and not as spins.", "All of one atom's couplings add up to: Fe1 +259, Fe2 +260, Fe3 +269, Fe4 +269 meV. In such a sum each counts as positive where it favours this order. The model fades them out between 7 and 14 Å, and each sum is of the faded ones, though the chief couplings are given whole. In the model, parallel spins lie 264 meV per spin above this order, with the structure held.", "In the model this order is stable against every small turn, so no spiral, canting or other order lies lower.", "The magnons are from linear spin-wave theory without anisotropy, and long waves travel at 43 km/s in the fastest direction and 35 in the slowest.", "The remaining notes are on the crystal's structure and ground state.", "Its opposed Fe moments are equal, as in an antiferromagnet, and it counts as ferrimagnetic only because no symmetry relates their sites."]}, "run_times": {"this_property": ["r²SCAN single point (72 atoms, 16 k-points, spin-polarised, light settings): 28 s on 16 vCPUs (AMD EPYC).", "r²SCAN single point with exchange couplings (72 atoms, 30 k-points, spin-polarised): 72 min on 32 vCPUs (Intel Xeon).", "UppASD, classical Heisenberg Monte Carlo temperature scan with the model's ground state and spin waves (16 spins and 1,452 couplings per cell, supercells of some thousands of spins): 32 s on 16 vCPUs (AMD EPYC).", "Together these used 39 vCPU-hours."]}}